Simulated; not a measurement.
{"formula": "YSc2Te4", "space_group": "C2/m", "property": "surface energy and work function", "of": {"face": "(1 0 0)", "termination": "half a plane of Y, with Te at 1.76 Å beneath it as cut"}, "method": {"name": "r²SCAN+rVV10 on a slab", "program": "dft", "known_error": "In our r²SCAN tests, work functions were 0.2 eV too low on average and up to 0.7 (37 faces of 16 crystals), and five elements' mean surface energies within 21% of measurement; compounds' are untested."}, "notes": ["The surface stress is rough: in our test on one face of a metal, it went from 0.8 to 1.9 N/m with the mesh and the thickness.", "The cut leaves half of one plane on each side, and a face that ends in a whole plane can have very different values.", "The cut breaks 9.9 Y–Te (3.04 to 3.07 Å) and 3.3 Y–Sc (3.58 Å) bonds per nm², for the two new faces together.", "The slab is bare and stoichiometric. A learned potential (PET-OMat) chose its cut and starting positions, from which r²SCAN+rVV10 relaxed it. A reconstruction may have been missed, and no other thickness was tried.", "The values leave out spin–orbit coupling."], "structure": {"cell": {"a": 15.739, "b": 4.182, "c": 7.232, "beta": 116.53}, "sites": [["Y", "2a", 0, 0, 0], ["Sc", "4i", 0.2538, 0, 0.2726], ["Te", "4i", 0.1247, 0, 0.464], ["Te", "4i", 0.3639, 0, 0.0289]], "relaxed_in": "r²SCAN+rVV10", "starting_structure": "a calculated one from the Alexandria database", "slab": {"atoms": 28, "thickness_A": 14.1, "surface_cell": {"a": 7.23, "b": 8.36, "gamma": 90.0}}}, "values": {"surface_energy_J_per_m2": 0.86, "work_function_eV": 2.55, "tensile_surface_stress_averaged_over_directions_N_per_m": -0.1, "outer_atoms_move_out_from_slab_middle_A": {"Y": -0.41}}, "ground_state": {"method": "r²SCAN+rVV10", "program": "dft", "energy_above_hull_meV_per_atom": 27, "magnetic_order": "none"}, "run_times": {"this_property": ["The learned potential PET-OMat, first guess at the structure, which DFT may not use (7 atoms): 7 s on 4 vCPUs (Intel Xeon).", "The learned potential PET-OMat, screening and relaxations of candidate slabs, 3 runs (at most 112 atoms): from 35 s (1 face) to 1.8 min (15 faces) on 16 vCPUs (Intel Xeon), summing to 3.1 min.", "r²SCAN+rVV10 relaxation in a fixed cell, 4 runs (cell with vacuum): from 25 s (14 atoms, 45 k-points, 4 steps) to 2.2 min (28 atoms, 25 k-points, 5 steps) on 16 vCPUs, summing to 4.6 min.", "r²SCAN+rVV10 single point (14 atoms, 91 k-points, cell with vacuum): 2.1 min on 4 vCPUs (Intel Xeon Platinum 8488C).", "r²SCAN+rVV10 single point, 7 runs: from 26 s (7 atoms, 1,001 k-points) to 2.5 min (28 atoms, 49 k-points, cell with vacuum) on 16 vCPUs, summing to 9.0 min.", "Together these used 4.6 vCPU-hours.", "These runs were for 4 cuts of its faces together."]}}